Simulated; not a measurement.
{"formula": "SrZn4", "space_group": "Cmcm", "property": "orbital make-up of the electronic states", "method": {"name": "r²SCAN, with Löwdin's projections of the states", "program": "our DFT code", "known_error": "In our tests on 61 crystals, our DFT code and VASP agreed within 0.05 eV on a centre and 1 point on a share nine times in ten, but another choice of orbitals often changes a share by 10 to 60% of itself, and typically moves a centre by 0.1 eV, or by 0.3 for an early metal's d and 0.7 for a metal's p."}, "notes": ["Our DFT code projects the states on free atoms' orbitals, made orthogonal by Löwdin's method, and our own script averages over energy, so counts and shares are approximate.", "A shell's centre is the mean energy of the middle 80% of its filled states, over all its element's atoms, and its marks are the means around their 10% and 90% points. Its count includes its share of the bonds, so a formally empty shell has one too.", "In our tests against measurement (in arXiv:1505.05245 and arXiv:2007.11150), r²SCAN put the d states of Zn and Cd 1.6 to 3.2 eV too high.", "Energies are from the Fermi level, and states are counted down to −17 eV. A shell may have gaps between its marks, so its centre is a mean and needn't be a level. Weight in a distant band can pull a mark far out, and the centre too.", "Densities of states are of both spins, and are converged to about 5%, except beside narrow peaks and in dips. Those at the Fermi level are averaged over about 0.1 eV, so beside a steep edge they take in its tail.", "The empty d shell of Sr is projected on for the shares, and not for the counts.", "The d shell of Sr is wide enough to take in part of the neighbours' states, so its weight at the Fermi level can be too high."], "caution": "Some of these results are doubtful; see the notes after them.", "structure": {"cell": {"a": 6.24, "b": 10.425, "c": 6.161}, "sites": [["Sr", "4c", 0, 0.2394, 0.25], ["Zn", "4c", 0, 0.643, 0.25], ["Zn", "4c", 0, 0.8907, 0.25], ["Zn", "8e", 0.278, 0, 0]], "relaxed_in": "r²SCAN", "starting_structure": "a calculated one, made by putting other elements into a structure from the Materials Project or the Crystallography Open Database and relaxing it with the learned potential PET-OMat"}, "values": {"filled_shells": {"Zn 3d": {"electrons_per_atom": 10.0, "centre_eV": -7.36, "lower_mark_eV": -7.8, "upper_mark_eV": -6.9}}, "states_at_the_fermi_level_per_eV_per_atom": 0.5, "mean_states_per_eV_per_atom_in_ranges_from_the_fermi_level": {"−1.5 to 0 eV": 0.42, "−0.3 to 0 eV": 0.55, "0 to 0.3 eV": 0.46, "0 to 1.5 eV": 0.36}, "shares_at_the_fermi_level_percent": {"Sr 4d": 42, "Zn 3d": 1, "the rest": 57}, "states_at_the_fermi_level_per_eV_per_atom_of_its_element": {"Sr 4d": 1.06, "Zn 3d": 0.007}}, "ground_state": {"method": "r²SCAN", "program": "our DFT code", "energy_above_hull_meV_per_atom": 17, "magnetic_order": "none"}, "notes_on_the_results": {"notes": ["Within 1.5 eV of the Fermi level the density of states, per eV and atom and averaged over about 0.1 eV, is highest (0.57) at −0.40 eV. Within 1.5 eV of the Fermi level it is lowest (0.29) at +1.45 eV.", "The rest of the states lies in shells that aren't named, such as most elements' outer s, or in no orbital, as between the atoms. At the Fermi level it is so large that the named shells are a poor description. Most metals' empty p shells aren't projected on, so their neighbours' counts and shares take in part of that weight."]}, "run_times": {"this_property": ["Our DFT code, r²SCAN single point with density of states, 2 runs (10 atoms, 294 k-points, 1,584-point k-mesh for the density of states): 18 to 31 s each on 16 vCPUs (AMD EPYC).", "Of these, the runs added for the analysis of the shells (methods run: r²SCAN) used 8.3 vCPU-minutes.", "Of these, the runs added for the analysis of the Fermi level (methods run: r²SCAN) used 4.8 vCPU-minutes.", "A calculation may also rest on runs that weren't added for it."]}}